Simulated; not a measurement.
{"formula": "Sr2Pt2Al", "space_group": "Immm", "property": "optical response and colour of a metal", "method": {"name": "r²SCAN", "program": "dft", "known_error": "In our tests on 21 metals, its reflectance near 633 nm missed the measured one by 4 percentage points in the median, but by 19 to 28 in copper, TiN and AuAl₂, and in an earlier test by 38 in VN."}, "notes": ["The spectrum is that of independent particles, without local fields or spin–orbit coupling. The free electrons' damping isn't calculated, but taken as 0.1 eV. The transitions between bands are smeared by 0.1 eV, and their lifetimes, which would smooth peaks and dips, are left out.", "A reflectance is a flat surface's at normal incidence, and the colour is that of its mirror reflection in daylight. They and ε are means over polarisations. The film is free-standing and has that mean ε, and the sunlight is AM1.5G. The sphere is far smaller than the wavelength, and a value for a range is a mean over photon energy.", "The lowest plasmon is taken as the first energy at which ε₁ rises through zero with an ε₂ under 2, or under 5 if that zero is sharp. The strongest peak of energy loss can lie far higher. Over 8 eV ε₁ often grazes zero, so the plasmon can be many eV wide, and another zero could have counted. Its energy hasn't been tested against measurement."], "caution": "The crystal's structure or ground state is in some doubt; see the notes after the results.", "structure": {"cell": {"a": 4.212, "b": 5.85, "c": 9.698}, "sites": [["Sr", "4i", 0, 0, 0.3072], ["Pt", "4g", 0, 0.2444, 0], ["Al", "2b", 0, 0.5, 0.5]], "relaxed_in": "r²SCAN", "starting_structure": "a calculated one from the Alexandria database"}, "values": {"unscreened_plasma_energy_of_free_electrons_eV": 3.97, "least_unscreened_plasma_energy_over_polarisations_eV": 2.11, "polarisation_of_plasmon_and_onset": "along a", "lowest_plasmon_eV": 12.02, "interband_onset_eV": null, "reflectance_percent": {"450 nm": 44, "550 nm": 54, "633 nm": 54, "650 nm": 55}, "permittivity_at_633_nm": {"ε1": -4.0, "ε2": 10}, "interband_ε2": {"0.5 eV": 63, "0.75 eV": 37, "1 eV": 25, "1.25 eV": 20, "1.5 eV": 14, "2 eV": 9.6, "3 eV": 7.2, "5 eV": 4.6}, "plasmonic_quality_−ε1/ε2_at_633_nm": 0.41, "colour_CIELAB": {"L*": 78, "a*": -3, "b*": 9, "C*": 9}, "sunlight_absorbed_by_an_opaque_piece_percent": 43, "daylight_through_a_10_nm_film_percent": 42, "width_of_hyperbolic_range_eV": 0.0, "absorption_of_a_small_sphere_in_water_um2_per_um3": {"400 to 700 nm": 27, "700 to 1350 nm": 7.1}, "mean_interband_ε2_from_800_to_2500_nm": 29}, "ground_state": {"method": "r²SCAN", "program": "dft", "energy_above_hull_meV_per_atom": 28, "magnetic_order": "none"}, "notes_on_the_results": {"notes": ["The free electrons' plasma energy is 3.97 eV (5.6 along a, 3.4 along b and 2.1 along c). The plasmon is given for light polarised along a, where the crystal conducts best. That polarisation's ε₁ first rises through zero at 3.34 eV, but with an ε₂ of 4.5 that is too damped to count as a plasmon. With such a loss a zero counts only if its width is under a fifth of its energy, and this one's width is 2.24 eV. The lowest zero that is sharp, or has little loss, is the plasmon at 12.02 eV.", "Up to 8 eV, the mean ε₂ of the transitions between bands has a local peak of 7.0 at 4.5 eV. For light polarised along a, the ε₂ of the transitions between bands is already over 1 at 0.3 eV, the lowest energy that is looked at, so no onset is given. A clear window, in which it stays under 1 just above the plasmon, is looked for only where the plasmon lies under 5 eV.", "At 633 nm, by axis, ε is −14 + 6.1i along a, −0.92 + 18i along b and 3.0 + 5.9i along c. Depending on the polarisation, it reflects 82% along a, 53% along b and 27% along c, a contrast of 56 points by the unrounded values.", "Between 0.5 and 5 eV, a small sphere of it in water absorbs with its most prominent peak at 2.82 eV, where its cross-section for each volume is 45 μm² per μm³ and ε is −3.3 + 3.3i for the polarisation that absorbs most. By 5 eV that cross-section has risen further, to 90. The sphere's plasmon needs ε₁ near −3.5 and a small ε₂.", "From 1.34 eV to 4.75 eV, ε₁ is negative for one polarisation and positive for another, and that is the widest of several such stretches. But to count as hyperbolic it has to be larger in size than ε₂ in both, and no such range is 0.05 eV wide. Within that stretch it comes nearest at 3.88 eV, where ε is −0.49 + 6.2i along a, −4.1 + 5.3i along b and 5.2 + 6.4i along c.", "The remaining notes are on the crystal's structure and ground state.", "The crystal lies 28 meV per atom above another structure of this formula, one built by analogy with a form of Sr₂Pt₂In, in space group C2/c."]}, "run_times": {"this_property": ["r²SCAN single point with independent-particle optics (5 atoms, 576 k-points, 288-point k-mesh for the optics, 85 bands, k·p interpolation between the k-points): 87 s on 4 vCPUs (AMD EPYC)."]}}